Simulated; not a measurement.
{"formula": "LaYMg2Ag4", "space_group": "R-3m", "property": "electron–phonon coupling and superconductivity", "method": {"name": "Harmonic phonons and their coupling to the electrons by linear response in r²SCAN, without spin–orbit coupling, and then the isotropic Eliashberg equations, with an assumed μ* of 0.13, the conventional value (arXiv:cond-mat/9604124), which we take at the phonons' root mean square energy", "program": "dft", "known_error": "In our tests on 39 superconductors it gave 0.3 to 5.5 times the measured transition temperature, and typically 1.3 times, on 20 its λ was typically 1.5 times the value inferred from experiment, and a few metals that hardly superconduct, or don't, got transitions of up to 12 K."}, "notes": ["The mesh of phonons stands for a supercell 14 Å wide. The electrons' smearing of 0.4 eV, with which the phonons were calculated, can hide a weak charge-density wave. For the sums over the Fermi surface, the phonons and their coupling were interpolated onto a much denser mesh.", "Our own script gets the gap at 0 K, which is Δ and not 2Δ, from the isotropic transition by Mitrović's fit, the coherence length from that gap, and the penetration depth from λ and the plasma energy, as means over directions for a crystal without defects."], "caution": "Some of these results are doubtful; see the notes after them.", "values": {"electron_phonon_coupling_lambda": 0.73, "lambda_by_the_element_that_moves": {"La": 0.12, "Y": 0.09, "Mg": 0.09, "Ag": 0.43}, "three_lowest_branches_share_of_lambda_percent": 52, "most_strongly_coupled_share_of_the_zone_that_gives_half_of_lambda_percent": 39, "superconducting_temperature_K": 2.0, "superconducting_temperature_at_other_mu_star_K": {"0.10": 2.6, "0.16": 1.4}, "superconducting_temperature_anisotropic_K": 2.2, "superconducting_temperature_by_mcmillans_formula_K": 2.3, "superconducting_temperature_by_allen_and_dynes_formula_K": 2.4, "superconducting_gap_meV": 0.31, "gap_spread_percent": 53, "london_penetration_depth_nm": 57, "coherence_length_nm": 190, "sommerfeld_coefficient_with_phonon_enhancement_mJ_per_K2_per_mol_of_formula_units": 26, "states_of_both_spins_at_fermi_level_per_eV_per_atom": 0.78, "plasma_energy_eV": 4.6, "root_mean_square_fermi_speed_1e6_m_per_s": 0.48, "coupling_weighted_logarithmic_mean_phonon_energy_meV": 6.6, "coupling_weighted_root_mean_square_phonon_energy_meV": 11, "lambda_times_mean_square_phonon_energy_meV2": 84, "phonon_energy_below_which_half_of_lambda_lies_meV": 5.8, "highest_phonon_energy_meV": 27}, "structure": {"cell": {"a": 4.859, "c": 26.501}, "sites": [["La", "3a", 0, 0, 0], ["Y", "3b", 0, 0, 0.5], ["Mg", "6c", 0, 0, 0.2443], ["Ag", "6c", 0, 0, 0.1199], ["Ag", "6c", 0, 0, 0.39]], "relaxed_in": "r²SCAN", "starting_structure": "a calculated one from the Alexandria database"}, "ground_state": {"method": "r²SCAN", "program": "dft", "energy_above_hull_meV_per_atom": 16, "magnetic_order": "none"}, "notes_on_the_results": {"notes": ["The anisotropic transition temperature is from equations that let the gap vary over the Fermi surface, and follow the density of states away from the Fermi level. At a quarter of that temperature, the middle 90% of the states at the Fermi level have gaps of 0.25 to 0.43 meV, a spread of 53% of their mean.", "With an eighth of the points on the mesh for the Fermi surface, λ comes out 1% lower, and the transition within 0.1 K. The full mesh's density of states is within 3% of the converged one. The phonons' own mesh wasn't refined. At q = (0, 0, 1.5) and q = (0.5, 0, 0.5) in the reciprocal axes of the cell that is given, where a distortion would double the primitive cell, the phonons are merely interpolated, so an instability there could be missed."]}, "run_times": {"this_property": ["r²SCAN single point, 2 runs (8 atoms): 11 s (50 k-points) and 33 s (500 k-points) on 4 vCPUs (Intel Xeon).", "r²SCAN relaxation (8 atoms, 256 k-points, 3 steps): 6 s on 16 vCPUs (Intel Xeon).", "r²SCAN DFPT electron–phonon coupling with its ground state, Boltzmann resistivity and Eliashberg equations (8 atoms, 128 k-points, 16-point q-mesh, 3,456-point fine k- and q-mesh): 16 min on 60 vCPUs (Intel Xeon).", "Together these used 16 vCPU-hours."]}}